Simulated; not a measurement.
{"formula": "Na4HgI4", "space_group": "I4/m", "property": "effective masses", "method": {"name": "r²SCAN+rVV10 without spin–orbit coupling or phonons, as the bare bands' conductivity masses, averaged over each edge's carriers at 300 K", "program": "The DFT code and BoltzTraP2 26.3.1", "known_error": "In our tests against HSE06 with spin–orbit coupling, r²SCAN's mean masses were 8% off for the electrons of 12 semiconductors and 13% off for the holes of nine, which were mostly too light."}, "notes": ["A carrier's mass is the harmonic mean over directions.", "The distance to the next band is the least at one k-point, among the states within 0.1 eV of the edge.", "Spin–orbit coupling on its heavy atoms can change the masses markedly.", "Coordinates of k are in the reciprocal axes of the conventional cell.", "The remaining notes are on the crystal's structure and ground state.", "The gap in r²SCAN+rVV10 is typically 20 to 30% too narrow, by our tests.", "With spin–orbit coupling a gap in r²SCAN+rVV10 is usually too narrow, so it needn't be nearer the real one than the gap without."], "caution": "Some of these results are doubtful; see the notes after them.", "values": {"electron_mass_mₑ": 1.3, "electron_masses_by_direction_mₑ": {"in the ab plane": 1.4, "along c": 1.2}, "electron_density_of_states_mass_mₑ": 2.0, "effective_density_of_conduction_states_at_300_K_per_cm3": 7.3e+19, "conduction_bottom_at": "zone-boundary point k = (0.5, 0.5, 0)", "distance_to_the_next_conduction_band_eV": 0.36, "hole_mass_mₑ": 2.8, "hole_masses_by_direction_mₑ": {"in the ab plane": 2.6, "along c": 3.0}, "hole_density_of_states_mass_mₑ": 10, "effective_density_of_valence_states_at_300_K_per_cm3": 8.4e+20, "valence_top_at": "zone-boundary point k = (0.5, 0.5, 0)", "distance_to_the_next_valence_band_eV": 0.0}, "structure": {"cell": {"a": 10.168, "c": 6.258}, "sites": [["Na", "8h", 0.1064, 0.3238, 0], ["Hg", "2a", 0, 0, 0], ["I", "8h", 0.198, 0.6137, 0]], "relaxed_in": "r²SCAN+rVV10", "starting_structure": "a calculated one from the Alexandria database"}, "ground_state": {"method": "r²SCAN+rVV10", "program": "dft", "energy_above_hull_meV_per_atom": 104, "magnetic_order": "none"}, "notes_on_the_results": {"notes": ["With spin–orbit coupling the valence top is at Γ, so the holes' masses may differ from these.", "The remaining notes are on the crystal's structure and ground state.", "The crystal's relaxation moved far from the starting structure."]}, "run_times": {"this_property": ["r²SCAN+rVV10 single point with band energies (9 atoms, 32 k-points, bands at 28 k-points): 12 s on 4 vCPUs (Intel Xeon).", "r²SCAN+rVV10 single point with band energies, 5 runs (9 atoms, 32 k-points): from 8 s (bands at 265 k-points) to 17 s (bands at 320 k-points) on 16 vCPUs, summing to 62 s.", "BoltzTraP2, band interpolation and Boltzmann transport (9 atoms, 9 bands, 543 irreducible k-points): 19 s on 4 vCPUs (Intel Xeon).", "Together these used 19 vCPU-minutes."]}}